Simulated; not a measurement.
{"formula": "HgPoCl", "space_group": "C2/m", "property": "spin–orbit splittings at the band edges", "method": {"name": "r²SCAN with spin–orbit coupling", "program": "dft", "known_error": "In our tests on 11 semiconductors with no atom heavier than tellurium, r²SCAN's split-off energies were typically 5% under the measured ones (in Carrier and Wei, arXiv:cond-mat/0403409), while its gaps are usually too narrow, and its spin splittings have had only one test against measurement (Sakano et al., arXiv:1205.3005)."}, "notes": ["The bands, and so the gap, were made self-consistent with spin–orbit coupling, with no atom moved.", "The crystal has an inversion, which with time reversal keeps every level twofold, so no band's spins are split.", "Coordinates of k are in the reciprocal axes of the conventional cell.", "The remaining notes are on the crystal's structure and ground state.", "Nearly all the compounds of Po from which the hull is built are copies of like elements' compounds, so a missing competing phase is likelier than usual.", "The ground state's two gaps alone don't show whether spin–orbit coupling has inverted the bands.", "Without spin–orbit coupling, the gap in r²SCAN+rVV10 of a compound of Pb, Bi or Po can be far wider than the real one, as it is in PbTe and Bi₂Te₃."], "caution": "Some of these results are doubtful; see the notes after them.", "structure": {"cell": {"a": 11.819, "b": 4.748, "c": 7.044, "beta": 96.04}, "sites": [["Hg", "4i", 0.0971, 0, 0.2912], ["Po", "4i", 0.3785, 0, 0.9215], ["Cl", "4i", 0.1367, 0, 0.6571]], "relaxed_in": "r²SCAN+rVV10", "starting_structure": "a guess, made by putting other elements into another crystal's structure, with its cell estimated from like compounds, by learned potentials and a fit to DFT's volumes"}, "values": {"r²SCAN_gap_without_the_coupling_eV": 0.33, "r²SCAN_gap_with_the_coupling_eV": 0.31, "valence_top_at": "zone-boundary point k = (1, 0, −0.5)", "conduction_bottom_at": "near k = (0.68, 0, 0.14)", "valence_spin_splitting_meV": 0, "valence_spin_splitting_coefficient_α_eV_Å": 0, "conduction_spin_splitting_meV": 0, "conduction_spin_splitting_coefficient_α_eV_Å": 0}, "ground_state": {"method": "r²SCAN+rVV10", "program": "dft", "energy_above_hull_meV_per_atom": 51, "magnetic_order": "none"}, "notes_on_the_results": {"notes": ["In so narrow a gap the coupling may have inverted the bands, which this calculation doesn't check.", "Without the coupling, neither edge is a threefold level that lies clear of the other bands, so no split-off energy is given.", "The remaining notes are on the crystal's structure and ground state.", "The crystal's relaxation began in space group P-1 with 6 atoms in the primitive cell, and ended within 0.03 Å of the higher symmetry of space group C2/m."]}, "run_times": {"this_property": ["r²SCAN single point, 2 runs (6 atoms): 14 s (60 k-points) and 46 s (210 k-points) on 4 vCPUs (Intel Xeon).", "r²SCAN single point with band energies (6 atoms, 140 k-points, bands at 326 k-points): 18 s on 16 vCPUs (Intel Xeon).", "r²SCAN single point with band energies, 5 runs (6 atoms, 140 k-points): from 35 s (bands at 30 k-points) to 47 s (bands at 75 k-points) on 4 vCPUs (Intel Xeon), summing to 3.5 min.", "r²SCAN+SOC single point with band energies (6 atoms, 80 k-points, with a search for the band edges over many further k-points): 3.8 min on 16 vCPUs (Intel Xeon).", "Together these used 83 vCPU-minutes."]}}